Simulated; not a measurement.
{"formula": "TbHg3", "space_group": "P6_3/mmc", "property": "electric field gradients and quadrupole couplings", "method": {"name": "r²SCAN", "program": "our DFT code", "known_error": "These runs use's own PAW data, which differ from the ground state's."}, "notes": ["The gradients are for atoms at rest. Vzz is the tensor's principal value of largest size. A coupling is the size of eQVzz/h, for the isotope's tabulated quadrupole moment Q (Stone, IAEA, INDC(NDS)-0833, 2021).", "Spin–orbit coupling is left out, which can move the gradients at and beside Hg. In our tests it moved some heavy elements' by next to nothing, and Bi's in Bi₂Se₃ by over half.", "We haven't compared a gradient at Hg with measurement, so the known error doesn't cover it.", "In our tests on five metals of lanthanides with 4f in the core, each relaxed in both codes, our DFT code's and VASP's gradients at atoms other than the lanthanide and Pt differed by up to a quarter, and small ones and their asymmetries by more.", "Any hyperfine field from the 4f moments of Tb is left out.", "The remaining notes are on the crystal's structure and ground state.", "Tb is calculated as trivalent, with its 4f electrons held in the core, so their moment and levels are left out. Its PAW file is pslibrary's, regenerated with an added f projector that was set by agreement with VASP.", "The ground state's values with spin–orbit coupling are our DFT code's without it, plus the changes that VASP finds in r²SCAN, since our DFT code can't add it with our PAW files that hold 4f electrons in the core."], "caution": "Some of these results are doubtful; see the notes after them.", "structure": {"cell": {"a": 6.611, "c": 4.935}, "sites": [["Tb", "2c", "1/3", "2/3", 0.25], ["Hg", "6h", 0.8344, 0.6688, 0.25]], "relaxed_in": "r²SCAN", "starting_structure": "a calculated one from the Materials Project"}, "values": {"sites": {"Tb": {"Vzz_1e21_V_per_m2": null}, "Hg": {"Vzz_1e21_V_per_m2": -13.8, "asymmetry": 0.92, "Vzz_axis": "at right angles to c (towards a neighbouring Tb)", "isotope": "201Hg", "quadrupole_coupling_size_MHz": 129, "highest_NQR_line_MHz": 73.2}}}, "ground_state": {"method": "r²SCAN", "program": "our DFT code", "energy_above_hull_meV_per_atom": 0, "magnetic_order_without_4f_moments": "none"}, "notes_on_the_results": {"notes": ["In 10²¹ V/m², Vzz comes out as +2.93 (asymmetry 0.00) at Tb. That isn't given as a value, since the 4f electrons are frozen as a round shell, which leaves out their own gradient.", "Where the asymmetry is near 1, Vzz's sign and axis say little."]}, "run_times": {"this_property": ["Our DFT code, r²SCAN single point with electric field gradients (8 atoms, 2,499 k-points): 86 s on 4 vCPUs (Intel Xeon).", "Our DFT code, r²SCAN single point with electric field gradients on a coarser k-mesh as a check (8 atoms, 1,300 k-points): 62 s on 4 vCPUs (Intel Xeon).", "Together these used 9.9 vCPU-minutes."]}}